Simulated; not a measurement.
{"formula": "MnPd3Al4", "space_group": "P4/mmm", "property": "altermagnetism and spin splitting", "method": {"name": "r²SCAN", "program": "dft", "known_error": "Its classing of a given order agreed with a second analysis for all 137 antiferromagnets in our tests, so it is as sure as the calculated order and structure."}, "notes": ["The remaining notes are on the crystal's structure and ground state.", "r²SCAN can give a metal moments that are too large, or that the real one lacks, and can choose the wrong order."], "values": {"is_altermagnet": false, "largest_spin_moment_within_a_sphere_μB": 3.29}, "structure": {"cell": {"a": 2.99, "c": 12.682}, "sites": [["Mn", "1a", 0, 0, 0], ["Pd", "1b", 0, 0, 0.5], ["Pd", "2g", 0, 0, 0.2519], ["Al", "2h", 0.5, 0.5, 0.127], ["Al", "2h", 0.5, 0.5, 0.3764]], "relaxed_in": "r²SCAN", "starting_structure": "a calculated one from the Alexandria database"}, "ground_state": {"method": "r²SCAN", "program": "dft", "energy_above_hull_meV_per_atom": 41, "magnetic_order": "antiferromagnetic"}, "notes_on_the_results": {"notes": ["In the calculated order, spins are parallel out to 12.33 Å, and opposed in 1/3 of the Mn–Mn pairs at 12.69 Å and in all at 13.03 Å. The real crystal's pattern can be another.", "It isn't an altermagnet, since a translation takes one spin's atoms to the other's, which makes the two spins' bands the same at every k-point. None of the orders that were searched is one."]}}